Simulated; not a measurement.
{"formula": "TlAlCl4", "space_group": "Pnma", "property": "Seebeck coefficient against doping and temperature", "of": {"carriers": "holes"}, "method": {"name": "Boltzmann equation at a constant relaxation time, on HSE06's bands with spin–orbit coupling, as our own script fitted them to its levels and r²SCAN's", "program": "The DFT code and BoltzTraP2 26.3.1", "known_error": "In our only tests with gaps over 1 eV in r²SCAN, on three oxides and TiCoSb, whose gaps reach 2.2 eV, it fell short of all 14 measured coefficients, typically by a third. Our checks add no k-points between the lines that a note describes, so a value can occasionally be off by several times what they show, above all where many bands cross near an edge, as in a supercell."}, "notes": ["Each mass is that of one parabolic band with as many holes and the same conductivity or Seebeck coefficient.", "The values without an axis are for grains of all orientations side by side.", "While one sign of carrier conducts, the coefficient depends on how the relaxation time changes with energy, and not on its length. The second set of values has scattering in proportion to the density of states, which in doped crystals missed measurements by more, nearly always falling short, and sometimes had the wrong sign.", "The highest power factor is sought among the dopings of 10¹⁷ to 10²¹ per cm³ that give the coefficient the carriers' own sign, and leave the Fermi level within 0.5 eV of the gap.", "Doping only moves the Fermi level in the static crystal's bands, which is crude at 10²¹ per cm³. Phonon drag and polarons are left out, and whether the crystal can be so doped or so heated isn't calculated.", "The remaining notes are on the crystal's structure and ground state.", "Without spin–orbit coupling, the gap in r²SCAN+rVV10 of a halide of Tl or Pb is typically about 10% too narrow.", "With spin–orbit coupling a gap in r²SCAN+rVV10 is usually too narrow, so it needn't be nearer the real one than the gap without."], "values": {"net_doping_per_cm3": [1e+18, 1e+19, 1e+20, 1e+21], "seebeck_coefficient_microvolt_per_K": {"300 K": [644, 446, 251, 84], "600 K": [719, 521, 323, 133], "900 K": [756, 557, 359, 164]}, "seebeck_coefficient_with_scattering_by_density_of_states_microvolt_per_K": {"300 K": [602, 404, 210, 57], "600 K": [681, 483, 286, 104], "900 K": [724, 526, 328, 136]}, "seebeck_coefficient_by_axis_microvolt_per_K": {"a": {"300 K": [643, 445, 250, null], "600 K": [715, 517, 319, 127], "900 K": [746, 548, 350, 151]}, "b": {"300 K": [683, 484, 288, 121], "600 K": [773, 575, 377, 186], "900 K": [818, 619, 421, 225]}, "c": {"300 K": [632, 434, 240, 67], "600 K": [699, 501, 303, 109], "900 K": [733, 534, 336, 138]}}, "conductivity_over_relaxation_time_1e18_per_ohm_m_s": {"300 K": [0.013, 0.13, 1.3, 11], "600 K": [0.011, 0.11, 1.1, 9.8], "900 K": [0.0094, 0.094, 0.93, 8.3]}, "conductivity_over_relaxation_time_by_axis_1e18_per_ohm_m_s": {"a": {"300 K": [0.027, 0.26, 2.6, 22], "600 K": [0.022, 0.22, 2.2, 19], "900 K": [0.018, 0.18, 1.8, 16]}, "b": {"300 K": [0.0035, 0.035, 0.37, 4.4], "600 K": [0.0043, 0.043, 0.44, 4.8], "900 K": [0.0047, 0.047, 0.48, 5.0]}, "c": {"300 K": [0.0099, 0.098, 0.95, 7.4], "600 K": [0.0074, 0.073, 0.72, 5.8], "900 K": [0.0056, 0.055, 0.54, 4.5]}}, "fermi_level_below_the_valence_band_top_eV": {"300 K": [-0.13, -0.07, -0.01, 0.09], "600 K": [-0.32, -0.2, -0.08, 0.07], "900 K": [-0.53, -0.35, -0.17, 0.04]}, "conductivity_mass_in_electron_masses": {"300 K": [2.1, 2.1, 2.2, 2.5], "600 K": [2.5, 2.5, 2.5, 2.9], "900 K": [3.0, 3.0, 3.0, 3.4]}, "seebeck_mass_in_electron_masses": {"300 K": [3.2, 3.2, 3.2, 2.9], "600 K": [2.9, 2.9, 2.8, 2.6], "900 K": [2.5, 2.5, 2.5, 2.3]}, "highest_power_factor_over_relaxation_time_1e10_W_per_m_K2_s": {"300 K": 10, "600 K": 19, "900 K": 23}, "doping_at_that_power_factor_per_cm3": {"300 K": 4e+20, "600 K": 6e+20, "900 K": 8e+20}, "seebeck_coefficient_at_that_power_factor_microvolt_per_K": {"300 K": 153, "600 K": 176, "900 K": 186}, "gap_of_these_bands_eV": 5.41}, "structure": {"cell": {"a": 10.573, "b": 6.932, "c": 9.211}, "sites": [["Tl", "4c", 0.1912, 0.25, 0.2069], ["Al", "4c", 0.0665, 0.25, 0.6878], ["Cl", "4c", 0.2368, 0.25, 0.5617], ["Cl", "4c", 0.3998, 0.25, 0.9435], ["Cl", "8d", 0.0689, 0.0009, 0.826]], "relaxed_in": "r²SCAN+rVV10", "starting_structure": "a calculated one from the Materials Project"}, "ground_state": {"method": "r²SCAN+rVV10", "program": "dft", "energy_above_hull_meV_per_atom": 0, "magnetic_order": "none"}, "notes_on_the_results": {"notes": ["The bands are r²SCAN's, corrected by a fit to HSE06's own levels at 35 k-points. Near the edges the fit misses a point that is left out of it by about 8 meV, on average.", "The bands have a gap of 5.41 eV, against a gap of 4.76 eV in r²SCAN with spin–orbit coupling.", "Within 0.3 eV of their top, the valence bands have maxima at Γ (one valley) and at a point near k = (0.5, 0.5, 0.27) (2 valleys, 0.25 eV lower). Here k is in the reciprocal axes of the conventional cell. Valleys with a barrier of under 15 meV between them count as one. Where two bands cross, the interpolation can make the crossing look like a valley.", "The sums count the calculated bands' states within 1.2 eV of the band edges, with BoltzTraP2's limit on the Fermi function's argument (fd._FD_XMAX) set to 60. For the second set, our script finds the mean squared velocity at each energy in bins of 0.005 meV, on up to eight randomly shifted k-meshes.", "BoltzTraP2 interpolated the bands from 209 k-points that symmetry leaves distinct, and misses further points near the edges by about 2 meV. The crystal's lattice planes lie up to 10.6 Å apart, so each k-point near a band edge was put on a line of 12 across the zone, at right angles to those planes. As a check, the sums were repeated with lines of half as many, and with a Fourier series that is smoother from one line to the next, each time with other random shifts. That changes the given tables of Seebeck coefficients and conductivities by 5% or less, with a coefficient's size taken as at least 86 μV/K and at most 500. Any that it changes by over 5%, or doesn't give, is null, as is an axis's coefficient wherever its conductivity is. So is any mass or power factor that rests on one, or itself changes by over 10%, or whose best doping isn't settled."]}, "run_times": {"this_property": ["r²SCAN single point (24 atoms, 16 k-points): 18 s on 4 vCPUs (AMD EPYC).", "r²SCAN single point (24 atoms, 60 k-points): 9 s on 16 vCPUs (AMD EPYC).", "r²SCAN single point with band energies, 5 runs (24 atoms, 16 k-points): from 8 s (bands at 14 k-points) to 15 s (bands at 27 k-points) on 16 vCPUs (AMD EPYC), summing to 55 s.", "r²SCAN single point with band energies (24 atoms, 16 k-points, bands at 5 k-points): 20 s on 4 vCPUs (AMD EPYC).", "r²SCAN+SOC single point with band energies, 5 runs (24 atoms, 16 k-points): from 26 s (bands at 5 k-points) to 3.1 min (bands at 45 k-points) on 16 vCPUs (Intel Xeon), summing to 6.0 min.", "Gaussian-process model of a hybrid's correction to the bands, 3 runs: 1 to 2 s each on 4 vCPUs (AMD EPYC), summing to 4 s.", "HSE06+SOC single point with band energies, 4 runs (24 atoms, 8 k-points, light settings): from 3.1 min (bands at 6 k-points) to 4.2 min (bands at 9 k-points) on 32 vCPUs (Intel Xeon), summing to 14 min.", "r²SCAN+SOC single point with band energies, 2 runs (24 atoms, 16 k-points): 60 s (bands at 64 k-points) and 2.7 min (bands at 63 k-points) on 16 vCPUs (Intel Xeon).", "BoltzTraP2, band interpolation and Boltzmann transport, 3 runs (24 atoms, 26 bands): from 14 s to 19 s (both of those: 209 irreducible k-points) on 4 vCPUs (AMD EPYC), summing to 48 s.", "BoltzTraP2, band interpolation and search for valleys (24 atoms, 26 bands, 88 irreducible k-points): 2 s on 4 vCPUs (AMD EPYC).", "Together these used 11 vCPU-hours."]}}